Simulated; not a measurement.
{"formula": "Sc3RhAl2", "space_group": "P4/mmm", "property": "plasma frequency and Fermi velocity", "method": {"name": "r²SCAN", "program": "The DFT code and BoltzTraP2 26.3.1", "known_error": "In our tests on 28 metals, its plasma frequencies missed the measured ones by 13% in the median and were mostly too high, most of all in the magnets Fe and FeSn, at 1.7 and 2.6 times the measured."}, "notes": ["BoltzTraP2 interpolated the bands from 192 irreducible k-points. The sums over the Fermi surface are at 300 K, without spin–orbit coupling. The plasma frequency is Drude's, unscreened. All electrons are taken to have one mean free path λ, which isn't calculated. Correlations that make electrons heavier are left out."], "structure": {"cell": {"a": 3.335, "c": 9.896}, "sites": [["Sc", "1a", 0, 0, 0], ["Sc", "2g", 0, 0, 0.3474], ["Rh", "1d", 0.5, 0.5, 0.5], ["Al", "2h", 0.5, 0.5, 0.1742]], "relaxed_in": "r²SCAN", "starting_structure": "a calculated one from the Alexandria database"}, "values": {"plasma_frequency_eV": 3.87, "rms_fermi_velocity_1e5_m_per_s": 4.94, "resistivity_times_mean_free_path_1e-16_ohm_m2": 17.0, "lowest_plasma_frequency_eV": 3.2, "highest_plasma_frequency_eV": 4.16, "resistivity_times_mean_free_path_along_best_axis_1e-16_ohm_m2": 14.5, "resistivity_times_mean_free_path_along_worst_axis_1e-16_ohm_m2": 25.5}, "ground_state": {"method": "r²SCAN", "program": "dft", "energy_above_hull_meV_per_atom": 28, "magnetic_order": "none"}, "notes_on_the_results": {"notes": ["The plasma frequency is 4.16 eV in the ab plane and 3.20 along c, with a root mean square of 3.87. On their own k-mesh, these sums have 0.43 states per eV and atom at the Fermi level.", "The resistivity times λ is 14.5 × 10⁻¹⁶ Ω m² in the ab plane and 25.5 along c, with a harmonic mean of 17.0."]}, "run_times": {"this_property": ["r²SCAN single point with band energies, 3 runs (6 atoms, 392 k-points): from 9 s (bands at 84 k-points) to 15 s (bands at 320 k-points) on 4 vCPUs (AMD EPYC), summing to 36 s.", "BoltzTraP2, band interpolation and Boltzmann transport, 2 runs (6 atoms, 5 bands): 5 s (84 irreducible k-points) and 5 s (192 irreducible k-points) on 4 vCPUs (AMD EPYC).", "Together these used 3.1 vCPU-minutes."]}}